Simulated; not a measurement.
{"formula": "VPt12Al3", "space_group": "P4/mmm", "property": "relaxed structure and formation energy", "method": {"name": "r²SCAN", "program": "our DFT code", "known_error": "On magnetic metals in our tests, it missed measured formation enthalpies by 0.08 eV per atom and volumes by 2% on average. Its competing phases and elements may have used any of our builds. Put on one zero, their energies agreed within 0.13 meV per atom in nine of ten, but about one magnetic run in fifty ended in another state."}, "notes": ["A learned potential took the relaxation's first steps, and DFT finished it. No distortion of lower symmetry was looked for, except any that an order of spins or orbitals brings, so the crystal may be unstable against one.", "The values with spin–orbit coupling rest on a further run, with no atom moved and the spins started along c. All the others leave it out. In our tests on six compounds, our DFT code and VASP differed by 0.01 eV per atom on average in the coupling's effect on the formation energy.", "The hull is built from a list of measured and predicted phases of these elements, in the same method. Most of those were relaxed by a learned potential and then loosely by DFT, which in a few left the potential's cell as it was.", "In our tests the cohesive energies of 22 transition metals missed by 0.4 eV per atom on average, and a compound carries its elements' errors in proportion.", "The states at the Fermi level are averaged over about 0.1 eV.", "A label such as Pt1 counts that element's sites, in the structure's order.", "The formation energy is relative to bcc V, fcc Pt and fcc Al.", "Our list of phases has no other structure of this formula, so none was compared.", "r²SCAN can give a metal moments that are too large, or that the real one lacks, and can choose the wrong order."], "caution": "Some of these results are doubtful; see the notes after them.", "values": {"formation_energy_eV_per_atom": -0.686, "energy_above_hull_meV_per_atom": 3, "cohesive_energy_eV_per_atom": 5.91, "band_gap_eV": 0.0, "states_at_fermi_level_per_eV_per_atom": 0.63, "unenhanced_sommerfeld_coefficient_mJ_per_K2_per_mol_of_atoms": 1.49, "density_g_per_cm3": 17.43, "volume_Å3_per_atom": 14.72, "magnetic_order": "antiferromagnetic", "kind_of_order_is_decided_in_this_method": false, "net_moment_μB_per_formula_unit": 0.0, "formation_energy_with_spin_orbit_eV_per_atom": -0.663, "band_gap_with_spin_orbit_eV": 0.0, "states_at_fermi_level_with_spin_orbit_per_eV_per_atom": 0.58, "dimensions_of_bonding": 3, "is_polar": false, "nearest_neighbours_Å": {"Pt–Al": 2.71, "Pt–Pt": 2.74, "V–Pt": 2.74}, "neighbours": {"V": "12 Pt (8 at 2.74 and 4 at 2.75 Å) [cuboctahedron]", "Pt1": "8 Pt at 2.74 Å and 4 V at 2.75 Å [cuboctahedron]", "Pt2, Pt3 and Pt5": "8 Pt at 2.75 to 2.76 Å and 4 Al at 2.71 to 2.75 Å [cuboctahedron]", "Pt4": "2 V at 2.74 Å, 8 Pt (2 at 2.74, 4 at 2.75 and 2 at 2.76 Å) and 2 Al at 2.81 Å [cuboctahedron]", "Al1 and Al2": "12 Pt at 2.71 to 2.81 Å [cuboctahedron]"}, "shortest_distances_of_other_pairs_Å": {"Al–Al": 3.83, "V–V": 3.89, "V–Al": 3.95}, "lowest_mixture_of_other_formulas": [{"formula": "VPt9Al2", "space_group": "P4/mmm", "share_of_atoms": 0.75, "formation_energy_eV_per_atom": -0.673, "structure_is_by_analogy": true}, {"formula": "Pt3Al", "space_group": "P4/mbm", "share_of_atoms": 0.25, "formation_energy_eV_per_atom": -0.736, "structure_is_from": "the Materials Project"}], "energy_above_that_mixture_meV_per_atom": 3}, "structure": {"cell": {"a": 3.891, "c": 15.557}, "sites": [["V", "1a", 0, 0, 0], ["Pt", "1c", 0.5, 0.5, 0], ["Pt", "1d", 0.5, 0.5, 0.5], ["Pt", "2h", 0.5, 0.5, 0.2492], ["Pt", "4i", 0, 0.5, 0.1236], ["Pt", "4i", 0, 0.5, 0.375], ["Al", "1b", 0, 0, 0.5], ["Al", "2g", 0, 0, 0.2538]], "relaxed_in": "r²SCAN", "before_relaxation": {"source": "a calculated one from the Alexandria database", "space_group": "P4/mmm", "cell": {"a": 3.924, "c": 15.649}, "sites": [["V", "1a", 0, 0, 0], ["Pt", "1c", 0.5, 0.5, 0], ["Pt", "1d", 0.5, 0.5, 0.5], ["Pt", "2h", 0.5, 0.5, 0.2485], ["Pt", "4i", 0, 0.5, 0.1224], ["Pt", "4i", 0, 0.5, 0.3748], ["Al", "1b", 0, 0, 0.5], ["Al", "2g", 0, 0, 0.2546]]}}, "notes_on_the_results": {"notes": ["The relaxed crystal is itself among the listed phases, one from Alexandria.", "The magnetic order is undecided, since the lowest states are too close to rank with confidence."]}, "run_times": {"relaxation_and_ground_state": ["The learned potential PET-OMat, first guess at the structure, which DFT may not use (16 atoms): 10 s on 4 vCPUs (AMD EPYC).", "Our DFT code, r²SCAN single point, 4 runs (16 atoms): from 20 s (243 k-points, light settings) to 38 s (200 k-points, spin-polarised, light settings) on 4 vCPUs (Intel Xeon), summing to 1.9 min.", "Our DFT code, r²SCAN single point, 11 runs (spin-polarised): from 10 s (16 atoms, 243 k-points, light settings) to 86 s (32 atoms, 576 k-points) on 16 vCPUs, summing to 6.5 min.", "Our DFT code, r²SCAN relaxation (16 atoms, 196 k-points, spin-polarised, 5 steps): 23 s on 16 vCPUs (Intel Xeon).", "Our DFT code, r²SCAN single point with band energies (32 atoms, 576 k-points, bands at 77 k-points, spin-polarised): 86 s on 16 vCPUs (AMD EPYC).", "Our DFT code, r²SCAN single point with density of states (32 atoms, 64 k-points, 512-point k-mesh for the density of states, spin-polarised): 40 s on 16 vCPUs (AMD EPYC).", "Our DFT code, r²SCAN+SOC single point with density of states (32 atoms, 64 k-points, 512-point k-mesh for the density of states): 3.5 min on 16 vCPUs (AMD EPYC).", "Together these used 3.5 vCPU-hours."]}}